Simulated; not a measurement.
{"formula": "SrCuIrO6", "space_group": "C2", "property": "Bader charges", "method": {"name": "r²SCAN, with Bader's analysis of the density", "program": "our DFT code", "known_error": "In our tests on over 100 crystals, our DFT code's and VASP's mean charges of an element differed by 0.01 e in the median, and by about 0.3 e at most, in perchlorates, where our DFT code's match a calculation with all the electrons."}, "notes": ["Sites are numbered by element in the order of the structure's list, and are given only where an element's atoms differ by 0.05 e or more.", "A Bader charge is not an oxidation state: in a salt it's usually smaller, and in an alloy it also counts how the atoms share the space.", "Our own script averages the atoms' charges, and gives any maximum of the density on a bond between two like atoms of a non-metal or metalloid to those atoms.", "The values leave out spin–orbit coupling.", "The remaining notes are on the crystal's structure and ground state.", "r²SCAN binds monovalent Cu in oxides too weakly against divalent Cu and the metal, by about 0.1 eV for each Cu atom in our test against measurement. So it makes Cu₂O unstable against CuO and Cu, though the real one is stable.", "The magnetic orders were compared without spin–orbit coupling, which is strong on Ir, and can change which is lowest.", "r²SCAN can choose the wrong magnetic order, or give one to a crystal that really has none."], "caution": "The crystal's structure or ground state is in some doubt; see the notes after the results.", "structure": {"cell": {"a": 5.431, "b": 8.54, "c": 5.273, "beta": 94.79}, "sites": [["Sr", "2a", 0, 0, 0], ["Cu", "2b", 0, 0.6964, 0.5], ["Ir", "2b", 0, 0.3525, 0.5], ["O", "4c", 0.123, 0.5351, 0.6957], ["O", "4c", 0.158, 0.2349, 0.7426], ["O", "4c", 0.1948, 0.8456, 0.673]], "relaxed_in": "r²SCAN", "starting_structure": "a calculated one from the Alexandria database"}, "values": {"mean_charges_e": {"Sr": 1.71, "Cu": 1.38, "Ir": 2.41, "O": -0.92}, "charges_of_unlike_sites_e": {"O1": -0.93, "O2": -0.84, "O3": -0.97}, "mean_basin_volumes_Å3": {"Sr": 17.5, "Cu": 8.2, "Ir": 10.4, "O": 14.3}}, "ground_state": {"method": "r²SCAN", "program": "our DFT code", "energy_above_hull_meV_per_atom": 83, "magnetic_order": "antiferromagnetic"}, "notes_on_the_results": {"notes": ["The remaining notes are on the crystal's structure and ground state.", "Without a U, the gap in r²SCAN of a compound with moments on an open d shell can be several times too narrow."]}, "run_times": {"this_property": ["Our DFT code, r²SCAN single point with Bader charges (18 atoms, 150 k-points, spin-polarised): 94 s on 16 vCPUs (AMD EPYC)."]}}